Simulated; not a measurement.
{"formula": "KGaSnSe4", "space_group": "I222", "property": "relaxed structure and ground state", "method": {"name": "optB86b-vdW", "program": "VASP 6.6.1", "in_general": "The crystal is relaxed with density functional theory in VASP, a plane-wave PAW code, using optB86b-vdW, a nonlocal van der Waals functional, with spin. DFT starts from a learned potential's guess (PET-MAD or PET-OMat) where that lies near the starting structure, and from the starting structure too where the guess goes far. A few collinear magnetic orders are tried wherever a moment survives, and the relaxation keeps the starting symmetry unless such an order lowers it. All this is at 0 K, for perfectly ordered crystals, without zero-point energy, spin–orbit coupling or a Hubbard U. VASP gives the energies, forces and stresses, and our own optimiser moves the atoms and the cell, with the stress corrected for the finite cutoff.", "caveats": ["The real crystal is tetragonal, of the TlSe type, with Ga and Sn mixed on one site and half its K sites empty. This is an ordered model of it, in I222."]}, "values": {"volume_Å3_per_atom": 30.53, "density_g_per_cm3": 4.22, "formation_energy_eV_per_atom": -0.687, "band_gap_eV": 1.45, "least_direct_gap_eV": 1.45, "magnetic_order": "none"}, "structure": {"cell": {"a": 6.476, "b": 8.118, "c": 8.131}, "sites": [["K", "2a", 0, 0, 0], ["Ga", "2c", 0, 0, 0.5], ["Sn", "2d", 0, 0.5, 0], ["Se", "8k", 0.2369, 0.1701, 0.6637]], "relaxed_in": "optB86b-vdW", "starting_structure": "a guess, made by ordering the partly filled sites of an entry of the Crystallography Open Database", "before_relaxation": {"space_group": "I222", "cell": {"a": 6.403, "b": 8.186, "c": 8.186}, "sites": [["K", "2a", 0, 0, 0], ["Ga", "2c", 0, 0, 0.5], ["Sn", "2d", 0, 0.5, 0], ["Se", "8k", 0.235, 0.1625, 0.6625]]}}, "notes_on_the_results": {"notes": ["Relaxed KGaSnSe₄: space group I222, 7 atoms in the primitive cell, 30.53 Å³ per atom, 4.22 g/cm³", "Neighbours: K has 8 Se (4 at 3.43 and 4 at 3.44 Å). Ga has 4 Se at 2.46 Å [GaSe₄ tetrahedron, angles 103 to 114°]. Sn has 4 Se at 2.57 Å [SnSe₄ tetrahedron, angles 97 to 117°]. Se has 1 Ga at 2.46 Å, 1 Sn at 2.57 Å (Ga–Se–Sn 80°) and 2 K at 3.43 and 3.44 Å. The shortest Ga–Sn distance is 3.24 Å.", "Formation energy: −0.687 eV per atom, from bcc K (space group Im-3m), α-Ga (space group Cmce), white Sn (space group I4_1/amd; optB86b-vdW puts this form 23 meV per atom lower than grey Sn) and trigonal Se (space group P3_121).", "Magnetism: no moments survive from a start with parallel spins.", "Band gap (optB86b-vdW): 1.45 eV, direct, at the zone-boundary point k = (0, 0, 1). Here k is in the reciprocal axes of the conventional cell."]}, "run_times": {"this_calculation": ["The learned potential PET-MAD, first guess at the structure, which DFT may not use (7 atoms): 12 s on 4 vCPUs (AMD EPYC).", "VASP, optB86b-vdW single point, 2 runs (7 atoms): 34 s (96 k-points) and 37 s (3×3×3 k-mesh, spin-polarised, light settings) on 16 vCPUs (AMD EPYC).", "The learned potential PET-OMat, finite-difference Hessian to precondition DFT's relaxation (7 atoms): 12 s on 4 vCPUs (AMD EPYC).", "VASP, optB86b-vdW relaxation (7 atoms, 3×3×3 k-mesh, 3 steps): 74 s on 16 vCPUs (AMD EPYC).", "VASP, optB86b-vdW single point with band energies (7 atoms, 45 k-points, bands at 65 k-points): 99 s on 16 vCPUs (Intel Xeon).", "Together these used 67 vCPU-minutes."]}}